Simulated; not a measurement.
{"formula": "Ag2Au3Sn2", "space_group": "C2/m", "property": "Mössbauer parameters", "of": {"nucleus": "119Sn"}, "method": {"name": "r²SCAN", "program": "dft", "known_error": "In our tests its isomer shifts missed 27 measured ones by 0.12 mm/s on average, and its splittings were typically a quarter off, and too large for tin(II)."}, "notes": ["The parameters are for atoms at rest. Velocities are for the γ ray of 23.87 keV. The splitting has the sign of eQVzz, for the excited level's tabulated quadrupole moment Q of −132 mb (Stone, IAEA, INDC(NDS)-0833, 2021).", "The isomer shift is against CaSnO₃ or SnO₂, from the density at the nucleus by a straight line that is fitted to the measured shifts of 27 sites. How well it ranks similar crystals hasn't been tested.", "Spin–orbit coupling is left out, which can move the gradients at and beside Au and Sn. In our tests it moved some heavy elements' by next to nothing, and Bi's in Bi₂Se₃ by over half."], "structure": {"cell": {"a": 11.701, "b": 3.851, "c": 6.673, "beta": 109.57}, "sites": [["Ag", "4i", 0.4179, 0, 0.2753], ["Au", "2a", 0, 0, 0], ["Au", "4i", 0.1182, 0, 0.4343], ["Sn", "4i", 0.3033, 0, 0.8208]], "relaxed_in": "r²SCAN", "starting_structure": "a calculated one from the Alexandria database"}, "values": {"sites": {"Sn": {"isomer_shift_mm_per_s": 2.36, "quadrupole_splitting_mm_per_s": 1.28, "Vzz_1e21_V_per_m2": -15.4, "asymmetry": 0.06, "Vzz_axis": "towards a neighbouring Au"}}}, "ground_state": {"method": "r²SCAN", "program": "dft", "energy_above_hull_meV_per_atom": 88, "magnetic_order": "none"}, "notes_on_the_results": {"notes": ["By Löwdin's projections, Sn's valence shell holds 1.71 s and 2.82 p electrons, of which the p orbital along the axis of Vzz holds 1.08 electrons, and the two across it 0.87 each on average. These counts move charge from anions to cations, so they compare only between sites with like neighbours, and to about 0.03 electron. In our tests such counts followed large changes of a gradient, but not always those of about 10%. In a few test crystals an s electron was worth about +3.6 mm/s of shift, and a p electron −0.4."]}, "run_times": {"this_property": ["r²SCAN single point with electric field gradients, 2 runs (7 atoms): 17 s (1,470 k-points) and 28 s (2,916 k-points) on 16 vCPUs (AMD EPYC).", "r²SCAN single point (7 atoms, 720 k-points): 16 s on 16 vCPUs (AMD EPYC).", "Together these used 16 vCPU-minutes."]}}